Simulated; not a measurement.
{"formula": "Ba5Ag2Ga", "space_group": "I4/mcm", "property": "relaxed structure and formation energy", "method": {"name": "r²SCAN", "program": "dft", "known_error": "On alloys and other crystals with few anions or none in our tests, it missed measured formation enthalpies by 0.05 eV per atom and volumes by 1.5% on average. Its competing phases and elements may have used any of our builds. Put on one zero, their energies agreed within 0.13 meV per atom in nine of ten, but about one magnetic run in fifty ended in another state."}, "notes": ["A learned potential took the relaxation's first steps, and DFT finished it. No distortion of lower symmetry was looked for, except any that an order of spins or orbitals brings, so the crystal may be unstable against one.", "The hull is built from a list of measured and predicted phases of these elements, in the same method. Most of those were relaxed by a learned potential and then loosely by DFT, which in a few left the potential's cell as it was.", "In our tests the cohesive energies of 22 transition metals missed by 0.4 eV per atom on average, and a compound carries its elements' errors in proportion.", "The states at the Fermi level are averaged over about 0.1 eV.", "A label such as Ba1 counts that element's sites, in the structure's order.", "The formation energy is relative to bcc Ba, fcc Ag and α-Ga.", "Our list of phases has no other structure of this formula, so none was compared."], "caution": "Some of these results are doubtful; see the notes after them.", "structure": {"cell": {"a": 8.897, "c": 16.371}, "sites": [["Ba", "4c", 0, 0, 0], ["Ba", "16l", 0.1757, 0.6757, 0.1461], ["Ag", "8h", 0.3875, 0.8875, 0], ["Ga", "4a", 0, 0, 0.25]], "relaxed_in": "r²SCAN", "before_relaxation": {"source": "a calculated one from the Alexandria database", "space_group": "I4/mcm", "cell": {"a": 8.965, "c": 16.482}, "sites": [["Ba", "4c", 0, 0, 0], ["Ba", "16l", 0.1742, 0.6742, 0.1451], ["Ag", "8h", 0.3846, 0.8846, 0], ["Ga", "4a", 0, 0, 0.25]]}}, "values": {"formation_energy_eV_per_atom": -0.236, "energy_above_hull_meV_per_atom": 23, "cohesive_energy_eV_per_atom": 2.58, "band_gap_eV": 0.0, "states_at_fermi_level_per_eV_per_atom": 0.77, "unenhanced_sommerfeld_coefficient_mJ_per_K2_per_mol_of_atoms": 1.81, "density_g_per_cm3": 4.98, "volume_Å3_per_atom": 40.5, "magnetic_order": "ferromagnetic", "kind_of_order_is_decided_in_this_method": false, "net_moment_μB_per_formula_unit": 0.39, "dimensions_of_bonding": 3, "is_polar": false, "nearest_neighbours_Å": {"Ag–Ag": 2.83, "Ba–Ag": 3.55, "Ba–Ga": 3.7}, "neighbours": {"Ba1": "4 Ag at 3.59 Å, 8 Ba at 4.06 Å and 2 Ga at 4.09 Å", "Ba2": "3 Ag (2 at 3.55 and 1 at 3.58 Å), 2 Ga at 3.70 Å and 4 Ba (1 at 3.88, 2 at 4.06 and 1 at 4.42 Å)", "Ag": "1 Ag at 2.83 Å and 8 Ba (4 at 3.55, 2 at 3.58 and 2 at 3.59 Å)", "Ga": "10 Ba (8 at 3.70 and 2 at 4.09 Å)"}, "lowest_mixture_of_other_formulas": [{"formula": "BaAg", "space_group": "Pnma", "share_of_atoms": 0.5, "formation_energy_eV_per_atom": -0.267, "structure_is_from": "the Materials Project"}, {"formula": "Ba8Ga7", "space_group": "P2_13", "share_of_atoms": 0.268, "formation_energy_eV_per_atom": -0.468, "structure_is_from": "the Materials Project"}, {"formula": "Ba", "share_of_atoms": 0.232}], "energy_above_that_mixture_meV_per_atom": 23}, "notes_on_the_results": {"notes": ["The relaxed crystal is itself among the listed phases, one from Alexandria.", "The magnetic order is undecided, since no order with opposed spins was tried. DFT often gives a metal weak moments that the real one lacks, so this one's may not be real."]}, "run_times": {"relaxation_and_ground_state": ["The learned potential PET-MAD, first guess at the structure, which DFT may not use (16 atoms): 16 s on 4 vCPUs (AMD EPYC).", "r²SCAN single point, 2 runs (16 atoms): 16 s (75 k-points, light settings) and 27 s (16 k-points, spin-polarised) on 4 vCPUs (AMD EPYC).", "r²SCAN single point, 2 runs (16 atoms, 75 k-points, spin-polarised, light settings): 11 to 12 s each on 16 vCPUs (AMD EPYC).", "r²SCAN relaxation, 4 runs (16 atoms): from 15 s (147 k-points, 2 steps) to 48 s (75 k-points, spin-polarised, 8 steps) on 16 vCPUs (AMD EPYC), summing to 1.9 min.", "r²SCAN single point with band energies (16 atoms, 147 k-points, bands at 61 k-points, spin-polarised): 52 s on 16 vCPUs (AMD EPYC).", "Together these used 54 vCPU-minutes."]}}